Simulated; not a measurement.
{"material": "amorphous SiO₂/largely crystalline HfO₂ with an oxide layer of 75% In and 25% Ti", "family": "dipole layers between amorphous silica and largely crystalline hafnia", "design": {"dopant": "In", "codopant": "Ti", "share": 25}, "added_cations_1e14_per_cm2": {"In": 5.44, "Ti": 1.81}, "method": "Learned potentials made this structure. NEP89 quenched the two films, and PET-MAD relaxed them, and then, with every mass set to 25 u, melted the middle of the stack at 5000 K, held it at 3200 K for 4.5 ps, cooled it to 1400 K in 9 ps and then to 100 K, and relaxed it. r²SCAN at 500 eV (PAW, Γ point, dipole correction) then relaxed it for up to 12 steps, towards 0.12 eV/Å. Atoms tagged 0 stayed where the potentials put them, and those tagged 2 moved as one body. The undoped stacks' and crystalline oxides' values were calculated beforehand in the DFT code, with the same PAW files. A threshold shift is the vacuum step of a blank, which is the same stack with a layer of HfO₂, less this stack's.", "check_against_measurements": "This method missed its check: for six elements, differences between mean shifts were 0.32 V off, where 0.25 was allowed and predicting no change gives 0.44. That supports a large change's direction, and not its size. The other quantities are unchecked. No measured shift was compared for In. Measured with Ti alone, in other stacks: about +0.25 V for 1 nm of its oxide (Maeng et al., Applied Physics Letters 96, 082905, 2010).", "limits": "There is no silicon channel, gate metal or fixed charge, and the layer was put at the interface by hand. The potentials have no explicit long-range electrostatics. PET-MAD's energies favour large dipoles more than r²SCAN's do, so it probably exaggerates differences between layers. The slab's free faces can set its gap. The melt's height is fixed by an assumed volume for each oxide, which the added thickness mostly repeats.", "note": "This is one small glass. Its step scatters from glass to glass by 0.6 to 1.2 V, depending on the layer, so only the mean of many is a prediction. A state's shares are as the DFT code divides it among the atoms, and another division would give other shares.", "zero_of_the_shifts": "The blank only adds HfO₂ to HfO₂, which should shift nothing, yet its vacuum step lies 0.26 ± 0.05 V from that of the stack with no layer, for an unknown cause. So the zero of these shifts is unsure by about that much, and those from the blank were mostly more negative than the measured ones. This layer's mean shift is negative from the blank and positive from the stack with no layer, so the calculation doesn't show which way it moves a threshold.", "threshold_shift_of_all_cells_V": {"mean": -0.043, "standard_error": 0.065, "cells": 127, "mean_from_the_stack_with_no_layer": 0.22}, "r2SCAN": {"vacuum_step_hafnia_less_silica_eV": -0.819, "slab_gap_eV": 2.777, "highest_filled_state_shares": {"O": 0.96, "Si": 0.0, "Hf": 0.04, "In": 0.0, "Ti": 0.0}, "lowest_empty_state_shares": {"O": 0.21, "Si": 0.0, "Hf": 0.02, "In": 0.01, "Ti": 0.75}, "threshold_shift_V": -1.022, "largest_force_left_eV_per_angstrom": 0.098, "dopants": {"In": {"effective_coordination_number": 4.81, "oxygen_bond_angstrom": 2.115, "share_of_its_oxygens_on_Si": 0.24, "share_of_its_oxygens_on_Hf": 0.68}, "Ti": {"effective_coordination_number": 3.84, "oxygen_bond_angstrom": 1.845, "share_of_its_oxygens_on_Si": 0.33, "share_of_its_oxygens_on_Hf": 0.67}}, "Si_O_Si_bridges": 43, "oxygens_on_one_Si": 10, "O_O_bonds": 0}, "structure_from_the_learned_potentials": {"cell_angstrom": [10.5, 10.5, 29.0], "elements": "O Si O Si O O Si Si O Si O Si O O O O Si O O O O Si Si O O O Si O O O O O Si O O O O Si O O O O Si O O Si Si Si O O O Si O O Si O O O O O O Si Si O O O O O Si Si Si Si O Hf O O Hf O O O Hf Hf O O O Hf O Hf O Hf O O Hf O O O O Hf O O O O O Hf Hf O O Hf Hf O O Hf Hf O Hf O O Hf O O O O O O O O Hf O Hf O Hf O O O O O O Hf O O O Hf Hf Hf In In O Ti In O O O In In O O O O O O O O In Ti O", "tags": "001110000111110001010111100110010101011101101011111100110110000000000011112222222112121111212222121111112121222222222121111222211122121211112111111111111111111111111", "positions_angstrom": [[10.264, 2.8, 5.426], [2.263, 7.018, 6.971], [2.794, 4.874, 12.923], [8.102, 2.341, 11.048], [3.591, 6.505, 10.922], [3.798, 2.827, 8.216], [10.419, 5.594, 7.466], [8.931, 3.667, 5.935], [3.517, 6.931, 5.968], [1.771, 3.78, 13.541], [5.046, 1.743, 10.027], [3.64, 2.473, 9.769], [9.882, 2.39, 14.854], [5.472, 9.721, 10.721], [2.628, 7.058, 8.551], [5.298, 7.05, 7.792], [6.586, 6.3, 8.384], [8.586, 1.828, 12.503], [7.691, 7.498, 8.449], [8.821, 6.384, 10.617], [1.378, 5.684, 6.788], [0.294, 9.849, 12.496], [5.042, 9.772, 12.261], [9.299, 2.547, 9.981], [1.91, 10.212, 12.693], [4.754, 1.205, 6.274], [3.985, 2.627, 6.611], [7.339, 1.072, 10.314], [2.173, 0.438, 15.282], [5.816, 10.239, 8.245], [1.142, 0.468, 6.057], [2.004, 3.651, 15.184], [9.658, 3.0, 8.497], [4.157, 0.618, 12.573], [2.437, 2.69, 6.063], [2.177, 2.311, 12.962], [10.167, 6.987, 8.243], [6.575, 5.223, 11.39], [3.267, 3.85, 10.49], [6.264, 9.615, 13.298], [7.506, 3.908, 5.149], [1.664, 8.498, 10.484], [5.957, 0.439, 9.738], [3.308, 9.922, 7.367], [10.029, 0.035, 13.752], [5.055, 7.336, 6.204], [0.485, 9.448, 9.86], [9.032, 7.353, 9.356], [6.3, 5.72, 9.869], [7.476, 3.836, 11.327], [9.505, 8.829, 9.777], [3.662, 5.006, 11.556], [1.452, 8.335, 6.463], [1.031, 9.946, 8.463], [2.235, 6.993, 10.127], [2.602, 1.384, 10.491], [5.306, 8.948, 5.981], [1.152, 5.946, 10.64], [5.165, 4.654, 11.986], [5.923, 6.235, 5.339], [10.247, 4.506, 8.649], [1.723, 9.815, 7.042], [6.281, 4.722, 5.91], [6.855, 5.044, 7.4], [4.933, 3.802, 5.982], [8.547, 2.899, 7.318], [9.44, 5.187, 6.245], [0.447, 2.175, 7.912], [0.943, 2.064, 6.342], [4.836, 10.209, 6.939], [2.668, 1.08, 12.077], [9.04, 1.365, 13.995], [2.049, 6.346, 16.786], [6.269, 10.308, 15.42], [0.738, 6.397, 23.788], [0.732, 8.839, 23.849], [9.487, 2.451, 23.426], [2.483, 6.446, 21.829], [4.233, 6.396, 23.786], [2.484, 1.199, 21.845], [2.483, 7.692, 23.418], [5.923, 5.018, 16.454], [5.962, 4.459, 18.406], [9.484, 9.171, 22.036], [1.789, 8.46, 14.932], [5.986, 2.451, 23.427], [3.002, 1.709, 18.149], [4.369, 3.321, 18.796], [0.798, 0.034, 20.294], [2.411, 0.068, 19.101], [5.981, 6.45, 21.828], [7.193, 8.179, 15.116], [0.737, 5.034, 22.311], [2.484, 3.917, 22.029], [7.735, 8.839, 23.851], [0.735, 3.596, 23.845], [4.871, 6.334, 15.254], [9.484, 7.695, 23.419], [7.789, 5.235, 20.14], [4.999, 1.214, 15.329], [4.123, 10.087, 20.047], [6.648, 8.217, 19.496], [4.261, 5.002, 20.23], [9.991, 7.643, 19.992], [4.234, 10.286, 22.327], [9.31, 2.671, 19.112], [9.487, 6.447, 21.832], [2.506, 6.133, 19.677], [7.736, 10.287, 22.329], [5.986, 3.922, 22.032], [7.736, 1.154, 23.804], [2.485, 2.449, 23.427], [0.734, 10.286, 22.328], [9.488, 3.917, 22.027], [7.738, 5.033, 22.308], [0.738, 1.152, 23.804], [4.233, 8.837, 23.847], [9.438, 4.623, 19.05], [4.236, 1.151, 23.802], [5.533, 1.759, 18.965], [7.752, 0.219, 20.235], [0.494, 5.321, 20.134], [9.277, 6.646, 18.465], [5.986, 9.175, 22.039], [7.738, 3.596, 23.842], [5.985, 1.203, 21.845], [5.984, 7.693, 23.418], [9.631, 8.824, 16.273], [6.03, 10.378, 19.345], [4.176, 3.799, 16.769], [4.234, 5.033, 22.31], [2.484, 9.172, 22.036], [4.497, 8.968, 15.381], [9.486, 1.198, 21.846], [2.405, 9.272, 17.559], [7.733, 6.399, 23.782], [2.371, 4.364, 18.583], [9.58, 0.776, 19.561], [0.436, 0.617, 17.868], [9.352, 9.222, 18.988], [4.234, 3.594, 23.843], [5.764, 7.489, 13.879], [0.826, 9.875, 16.45], [6.042, 6.305, 19.508], [3.687, 7.63, 16.776], [9.17, 8.112, 14.426], [6.585, 9.957, 17.404], [1.74, 4.649, 16.878], [3.314, 2.026, 16.017], [9.389, 6.157, 14.015], [4.127, 8.523, 12.843], [10.4, 4.519, 17.06], [7.951, 8.238, 17.635], [9.416, 4.361, 15.062], [6.577, 6.642, 17.459], [1.385, 7.807, 19.674], [0.288, 4.245, 13.164], [7.863, 0.759, 14.88], [4.085, 6.972, 18.691], [6.772, 6.439, 12.509], [10.338, 8.312, 12.667], [0.159, 0.048, 11.044], [10.237, 6.032, 12.086], [2.988, 9.499, 14.325], [7.446, 4.344, 15.579]]}, "structure_after_r2SCAN": {"cell_angstrom": [10.5, 10.5, 29.0], "elements": "O Si O Si O O Si Si O Si O Si O O O O Si O O O O Si Si O O O Si O O O O O Si O O O O Si O O O O Si O O Si Si Si O O O Si O O Si O O O O O O Si Si O O O O O Si Si Si Si O Hf O O Hf O O O Hf Hf O O O Hf O Hf O Hf O O Hf O O O O Hf O O O O O Hf Hf O O Hf Hf O O Hf Hf O Hf O O Hf O O O O O O O O Hf O Hf O Hf O O O O O O Hf O O O Hf Hf Hf In In O Ti In O O O In In O O O O O O O O In Ti O", "tags": "001110000111110001010111100110010101011101101011111100110110000000000011112222222112121111212222121111112121222222222121111222211122121211112111111111111111111111111", "positions_angstrom": [[10.264, 2.8, 5.426], [2.263, 7.018, 6.971], [2.892, 4.863, 12.906], [8.176, 2.308, 11.064], [3.632, 6.494, 10.896], [3.798, 2.827, 8.216], [10.419, 5.594, 7.466], [8.931, 3.667, 5.935], [3.517, 6.931, 5.968], [1.895, 3.739, 13.504], [5.129, 1.772, 9.994], [3.697, 2.46, 9.762], [10.098, 2.35, 14.832], [5.542, 9.718, 10.683], [2.628, 7.058, 8.551], [5.298, 7.05, 7.792], [6.586, 6.3, 8.384], [8.71, 1.822, 12.506], [7.691, 7.498, 8.449], [8.864, 6.372, 10.607], [1.378, 5.684, 6.788], [0.423, 9.82, 12.46], [5.169, 9.77, 12.231], [9.349, 2.52, 9.977], [2.042, 10.161, 12.639], [4.754, 1.205, 6.274], [3.985, 2.627, 6.611], [7.398, 1.046, 10.334], [2.366, 0.36, 15.22], [5.816, 10.239, 8.245], [1.142, 0.468, 6.057], [2.198, 3.612, 15.128], [9.658, 3.0, 8.497], [4.279, 0.607, 12.548], [2.437, 2.69, 6.063], [2.287, 2.274, 12.915], [10.167, 6.987, 8.243], [6.65, 5.184, 11.368], [3.31, 3.827, 10.489], [6.409, 9.622, 13.24], [7.506, 3.908, 5.149], [1.676, 8.467, 10.47], [6.014, 0.448, 9.723], [3.308, 9.922, 7.367], [10.187, 0.016, 13.717], [5.055, 7.336, 6.204], [0.501, 9.428, 9.854], [9.036, 7.356, 9.354], [6.336, 5.691, 9.858], [7.543, 3.8, 11.32], [9.511, 8.83, 9.782], [3.729, 4.997, 11.526], [1.452, 8.335, 6.463], [1.031, 9.946, 8.463], [2.26, 6.969, 10.123], [2.7, 1.331, 10.463], [5.306, 8.948, 5.981], [1.2, 5.896, 10.625], [5.23, 4.632, 11.946], [5.923, 6.235, 5.339], [10.247, 4.506, 8.649], [1.723, 9.815, 7.042], [6.281, 4.722, 5.91], [6.855, 5.044, 7.4], [4.933, 3.802, 5.982], [8.547, 2.899, 7.318], [9.44, 5.187, 6.245], [0.447, 2.175, 7.912], [0.943, 2.064, 6.342], [4.836, 10.209, 6.939], [2.786, 1.038, 12.05], [9.22, 1.352, 13.981], [2.342, 6.309, 16.912], [6.461, 10.29, 15.372], [1.099, 6.339, 23.672], [1.094, 8.781, 23.734], [9.848, 2.393, 23.311], [2.844, 6.388, 21.713], [4.594, 6.338, 23.67], [2.845, 1.141, 21.729], [2.844, 7.634, 23.302], [6.175, 4.965, 16.347], [6.27, 4.382, 18.277], [9.845, 9.113, 21.92], [1.965, 8.363, 14.898], [6.347, 2.393, 23.311], [3.324, 1.646, 18.05], [4.682, 3.26, 18.692], [1.138, -0.011, 20.188], [2.754, 0.019, 19.03], [6.342, 6.392, 21.713], [7.357, 8.178, 15.035], [1.098, 4.975, 22.195], [2.845, 3.859, 21.914], [8.096, 8.781, 23.736], [1.096, 3.537, 23.73], [5.077, 6.328, 15.218], [9.845, 7.637, 23.304], [8.119, 5.159, 20.037], [5.206, 1.201, 15.254], [4.46, 10.024, 19.96], [7.013, 8.132, 19.399], [4.601, 4.941, 20.113], [10.321, 7.626, 19.888], [4.596, 10.227, 22.212], [9.615, 2.629, 18.985], [9.848, 6.389, 21.717], [2.83, 6.076, 19.564], [8.097, 10.229, 22.214], [6.347, 3.863, 21.916], [8.097, 1.095, 23.688], [2.846, 2.39, 23.312], [1.096, 10.227, 22.212], [9.849, 3.859, 21.912], [8.099, 4.975, 22.193], [1.099, 1.094, 23.688], [4.594, 8.779, 23.732], [9.779, 4.575, 18.98], [4.597, 1.093, 23.687], [5.838, 1.698, 18.881], [8.108, 0.15, 20.121], [0.851, 5.254, 20.038], [9.606, 6.599, 18.386], [6.347, 9.117, 21.924], [8.099, 3.538, 23.726], [6.346, 1.145, 21.729], [6.345, 7.635, 23.302], [9.845, 8.78, 16.198], [6.357, 10.335, 19.28], [4.399, 3.777, 16.67], [4.595, 4.975, 22.195], [2.845, 9.114, 21.921], [4.683, 8.947, 15.297], [9.846, 1.14, 21.731], [2.691, 9.228, 17.495], [8.094, 6.34, 23.666], [2.667, 4.25, 18.536], [9.92, 0.752, 19.467], [0.763, 0.625, 17.782], [9.729, 9.195, 18.842], [4.595, 3.536, 23.728], [5.919, 7.488, 13.829], [1.058, 9.803, 16.435], [6.384, 6.22, 19.412], [3.973, 7.607, 16.743], [9.321, 8.099, 14.369], [6.817, 9.896, 17.338], [2.052, 4.595, 16.847], [3.51, 1.984, 15.926], [9.536, 6.132, 14.016], [4.274, 8.497, 12.781], [10.7, 4.48, 16.995], [8.241, 8.184, 17.57], [9.645, 4.325, 15.052], [6.926, 6.546, 17.35], [1.715, 7.754, 19.594], [0.411, 4.198, 13.132], [8.058, 0.74, 14.876], [4.438, 6.939, 18.629], [6.883, 6.382, 12.486], [10.471, 8.284, 12.621], [0.232, 0.039, 11.03], [10.29, 5.983, 12.066], [3.136, 9.415, 14.262], [7.646, 4.251, 15.424]]}, "run_times": ["melt and quench of 2 cells with the learned potential PET-MAD, 64 runs (165 atoms): 2,012 to 5,506 s each on 4 vCPUs (AMD EPYC, Intel Xeon).", "r²SCAN relaxation, 127 runs (165 atoms): 102 to 1,129 s each on 16 vCPUs (AMD EPYC, Intel Xeon).", "HSE06 single point, 4 runs (165 atoms): 474 to 1,427 s each on 16 vCPUs (AMD EPYC, Intel Xeon)."]}